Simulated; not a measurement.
{"material": "amorphous N₃₁H₂₆Si₂₃C₂₀ at 2.621 g/cm³", "family": "covalent amorphous films", "design": {"base": "C", "second": "H", "second_percent": 26, "third": "N", "third_percent": 31, "fourth": "Si", "fourth_percent": 23, "packing": 94}, "nominal_atomic_percent": {"C": 20.0, "H": 26.0, "N": 31.0, "Si": 23.0}, "method": "One cell of this glass, which learned potentials quenched from the melt and DFT then relaxed. One cell's values scatter about the glass's. Springs hindered gas molecules from forming while it was hot, and where there is Si they also hinder any O from bonding to C or H. The density is an input. So fast a quench leaves far more dangling bonds than a real film has, and the composition may really crystallise or unmix. VASP then calculated the cells in r²SCAN+rVV10 at one k-point, without spin. A cell counts as relaxed if no force is over 0.15 eV/Å. A learned potential proposes how the ions follow a strain or a field, and directions in which it slides are pinned. That can leave one cell's modulus a fifth too high. The moduli are Voigt's averages, an upper bound. Neighbours are counted within 0.4 Å of the sum of their covalent radii but not across four-membered rings, and their means are over the atoms other than hydrogen. The mean bond length averages each kind of bond's median, and leaves out bonds to hydrogen. The formation energy is from the elements' crystals and molecules, whose runs had their own cutoff and k-meshes, with no correction. The electrons' responses are plain r²SCAN's. The spectrum is of independent electrons on a finer mesh, with the empty bands raised by HSE06's shift. The index is at 633 nm, from ε∞ in a finite field, with that spectrum's dispersion. A defect's absorption can pull a cell's index below √ε∞.", "check_against_measurements": {"summary": "Against measurements on deposited films, at their measured densities, this method's mean error, and its root-mean-square error in a change, were: Young's modulus 15% high and 31% (9 cases, and 4 with no value); index 31% high and 76% (10 cases, and 7 with no value); dielectric constant κ 4% low and 23% (13 cases, and 1 with no value). Over amorphous materials of all sorts, they were 1% high and 2% for 50 bond lengths, and 1% high and 13% for 53 coordination numbers. The index did no better than predicting no change. No formation energy or thermal conductivity was compared.", "properties": {"Young's modulus": {"bar": "missed, with an error in a change of 31%, against a bar of 22% and 143% for predicting no change", "least_change_taken_as_resolved": "37%"}, "dielectric constant κ": {"bar": "missed, with an error in a change of 23%, against a bar of 15% and 40% for predicting no change", "least_change_taken_as_resolved": "27%"}, "mean bond length": {"bar": "missed, with an error in a change of 2.7% among films, against a bar of 2% and 22% for predicting no change", "least_change_taken_as_resolved": "4%"}, "mean coordination number": {"bar": "missed, with an error in a change of 13% (15% among films), against a bar of 10% and 69% for predicting no change", "least_change_taken_as_resolved": "17%"}}, "failed": {"refractive index": "an error in a change of 76%, against a bar of 3.5% and 18% for predicting no change"}}, "atoms_in_the_cell": {"C": 24, "H": 31, "N": 37, "Si": 28}, "density_g_per_cm3": 2.621, "youngs_modulus_gpa": 215.341, "mean_coordination": 3.472, "mean_bond_length_angstrom": 1.702, "formation_energy_ev_per_atom": -0.508, "pressure_gpa": 3.083, "bulk_modulus_gpa": 148.408, "shear_modulus_gpa": 85.577, "failures": [], "structure_from_the_learned_potential": {"cubic_cell_side_angstrom": 10.096, "positions_angstrom": {"C": [[7.607, 1.344, 9.166], [4.43, 8.976, 0.139], [3.991, 8.01, 1.002], [0.893, 1.689, 2.114], [8.867, 4.245, 8.499], [4.715, 1.656, 1.35], [4.15, 4.548, 8.731], [2.36, 8.005, 3.167], [6.455, 3.581, 8.686], [2.513, 5.892, 5.386], [9.778, 0.313, 9.617], [6.527, 2.077, 8.389], [7.649, 4.065, 7.96], [9.247, 3.254, 3.219], [5.352, 4.261, 7.96], [3.021, 8.451, 1.944], [1.195, 0.136, 9.628], [8.1, 4.437, 5.456], [5.804, 4.575, 6.686], [9.751, 2.567, 1.874], [7.194, 4.341, 6.615], [3.46, 1.998, 0.937], [2.411, 1.995, 2.057], [9.108, 1.441, 8.862]], "H": [[5.453, 1.555, 0.565], [6.202, 0.322, 7.27], [1.534, 0.353, 0.542], [9.287, 1.379, 7.788], [4.438, 9.751, 8.06], [2.761, 1.156, 2.676], [9.319, 9.494, 9.286], [4.42, 4.148, 9.717], [9.456, 0.378, 0.556], [2.732, 9.469, 1.721], [9.896, 3.308, 1.097], [5.976, 6.918, 7.702], [2.042, 5.095, 4.841], [7.466, 1.558, 0.137], [6.685, 1.988, 7.312], [6.455, 3.753, 9.76], [1.415, 9.167, 9.571], [3.157, 5.445, 6.139], [5.552, 1.635, 8.625], [7.382, 0.288, 9.085], [8.98, 1.892, 1.516], [5.084, 8.723, 9.411], [9.54, 2.382, 9.177], [2.184, 9.004, 3.613], [8.461, 6.154, 7.323], [5.215, 4.998, 5.884], [6.474, 9.185, 0.494], [8.978, 4.195, 9.57], [4.152, 10.008, 0.238], [1.705, 6.367, 5.926], [1.635, 2.997, 0.534]], "N": [[7.339, 7.43, 5.296], [6.558, 4.594, 2.763], [1.517, 6.459, 0.302], [5.113, 1.351, 2.6], [6.172, 9.75, 6.512], [5.673, 9.282, 4.009], [6.416, 6.163, 0.302], [3.997, 1.185, 5.264], [0.69, 0.602, 2.738], [7.395, 8.777, 0.342], [9.834, 6.259, 3.976], [9.131, 7.163, 9.297], [4.055, 3.706, 3.821], [1.532, 4.678, 2.657], [4.907, 6.54, 3.887], [7.256, 7.323, 2.631], [3.824, 6.037, 8.976], [2.193, 2.253, 7.487], [1.641, 2.621, 4.761], [9.507, 3.922, 5.854], [9.777, 8.099, 1.784], [9.333, 1.118, 5.094], [9.048, 5.495, 1.442], [1.586, 4.939, 7.84], [3.954, 5.236, 1.53], [7.949, 0.037, 2.696], [1.681, 3.878, 0.056], [1.508, 10.094, 6.232], [3.451, 9.859, 7.92], [1.5, 7.727, 7.797], [6.781, 7.489, 7.951], [9.839, 8.868, 4.403], [3.305, 2.076, 9.662], [9.0, 8.979, 7.036], [6.573, 2.1, 4.328], [3.697, 8.384, 5.724], [9.356, 6.317, 6.815]], "Si": [[2.402, 3.351, 3.387], [9.928, 4.937, 2.865], [4.638, 6.366, 0.417], [2.499, 0.997, 8.662], [2.528, 3.557, 8.63], [8.618, 6.257, 5.183], [0.408, 7.746, 3.335], [0.014, 4.706, 7.285], [2.38, 1.563, 5.935], [2.523, 8.862, 6.914], [6.259, 7.637, 3.953], [9.974, 9.799, 5.857], [4.805, 9.708, 5.455], [7.323, 8.493, 6.66], [7.486, 3.511, 3.843], [10.012, 2.677, 4.827], [9.854, 7.695, 7.813], [4.853, 5.02, 3.009], [8.118, 8.607, 1.866], [2.108, 6.333, 8.714], [9.391, 0.222, 3.607], [4.835, 2.212, 4.127], [2.224, 5.07, 1.132], [9.964, 6.793, 0.642], [7.38, 7.346, 9.505], [6.471, 0.58, 3.334], [7.338, 5.812, 1.771], [3.407, 7.17, 4.492]]}}, "structure_relaxed_by_dft": {"cubic_cell_side_angstrom": 10.096, "positions_angstrom": {"C": [[7.616, 1.337, 9.161], [4.529, 8.985, 0.137], [4.016, 8.053, 1.012], [0.899, 1.678, 2.095], [8.86, 4.234, 8.499], [4.713, 1.682, 1.318], [4.146, 4.563, 8.728], [2.365, 8.028, 3.17], [6.45, 3.572, 8.663], [2.506, 5.903, 5.399], [9.784, 0.295, 9.617], [6.532, 2.065, 8.375], [7.645, 4.07, 7.943], [9.247, 3.254, 3.2], [5.337, 4.262, 7.942], [3.028, 8.493, 1.922], [1.2, 0.124, 9.636], [8.104, 4.429, 5.444], [5.796, 4.611, 6.682], [9.761, 2.578, 1.857], [7.195, 4.364, 6.599], [3.464, 2.002, 0.913], [2.405, 1.973, 2.047], [9.123, 1.432, 8.867]], "H": [[5.478, 1.619, 0.554], [6.064, 0.151, 7.423], [1.549, 0.398, 0.535], [9.304, 1.384, 7.787], [4.24, 9.498, 8.359], [2.774, 1.133, 2.66], [9.321, 9.478, 9.277], [4.409, 4.167, 9.717], [9.451, 0.354, 0.557], [2.694, 9.496, 1.672], [9.914, 3.33, 1.086], [5.966, 6.933, 7.712], [2.047, 5.084, 4.875], [7.469, 1.545, 0.138], [6.683, 1.949, 7.296], [6.454, 3.753, 9.739], [1.441, 9.155, 9.617], [3.149, 5.494, 6.177], [5.555, 1.626, 8.626], [7.39, 0.275, 9.081], [8.984, 1.917, 1.476], [5.153, 8.656, 9.403], [9.567, 2.369, 9.193], [2.195, 9.008, 3.668], [8.455, 6.172, 7.311], [5.21, 5.073, 5.896], [6.447, 9.082, 0.518], [8.966, 4.139, 9.57], [4.303, 10.04, 0.199], [1.686, 6.406, 5.903], [1.653, 3.02, 0.555]], "N": [[7.333, 7.423, 5.305], [6.56, 4.6, 2.77], [1.52, 6.465, 0.292], [5.077, 1.311, 2.586], [6.168, 9.749, 6.546], [5.687, 9.278, 4.061], [6.423, 6.159, 0.305], [3.986, 1.187, 5.252], [0.662, 0.597, 2.726], [7.409, 8.759, 0.341], [9.837, 6.263, 3.971], [9.149, 7.167, 9.29], [4.047, 3.7, 3.803], [1.534, 4.684, 2.652], [4.906, 6.533, 3.893], [7.252, 7.33, 2.637], [3.828, 6.053, 8.963], [2.174, 2.253, 7.47], [1.628, 2.619, 4.748], [9.507, 3.929, 5.845], [9.781, 8.114, 1.785], [9.323, 1.122, 5.092], [9.051, 5.519, 1.439], [1.575, 4.946, 7.852], [3.953, 5.265, 1.532], [7.93, 0.034, 2.69], [1.676, 3.893, 0.061], [1.509, 0.006, 6.215], [3.48, 9.904, 7.84], [1.502, 7.737, 7.785], [6.798, 7.473, 7.95], [9.826, 8.87, 4.405], [3.283, 2.106, 9.625], [9.001, 8.98, 7.033], [6.566, 2.099, 4.311], [3.694, 8.367, 5.735], [9.355, 6.324, 6.809]], "Si": [[2.389, 3.34, 3.369], [9.928, 4.943, 2.864], [4.641, 6.393, 0.413], [2.497, 0.991, 8.648], [2.533, 3.544, 8.644], [8.618, 6.269, 5.169], [0.436, 7.761, 3.331], [0.01, 4.712, 7.286], [2.38, 1.568, 5.917], [2.521, 8.872, 6.898], [6.252, 7.638, 3.964], [9.97, 9.805, 5.85], [4.792, 9.713, 5.501], [7.321, 8.493, 6.663], [7.489, 3.498, 3.836], [9.999, 2.681, 4.817], [9.859, 7.702, 7.81], [4.849, 5.021, 3.004], [8.12, 8.607, 1.869], [2.114, 6.345, 8.71], [9.37, 0.223, 3.604], [4.823, 2.201, 4.097], [2.232, 5.091, 1.132], [9.976, 6.815, 0.641], [7.396, 7.331, 9.501], [6.443, 0.565, 3.326], [7.339, 5.816, 1.779], [3.4, 7.182, 4.477]]}}, "run_times": ["melt and quenches on learned NEPs in LAMMPS, and an anneal on PET-MAD-S 1.6, 6 runs (120 to 123 atoms): 3,687 to 3,869 s each on 4 vCPUs (Intel Xeon).", "r²SCAN+rVV10 relaxation in VASP, 6 runs (120 to 123 atoms): 430 to 2,355 s each on 16 vCPUs (AMD EPYC).", "r²SCAN response to a field in VASP, 3 runs (120 to 123 atoms): 1,061 to 2,220 s each on 16 vCPUs (AMD EPYC).", "r²SCAN+rVV10 force constants in VASP, 3 runs (120 to 123 atoms): 495 to 934 s each on 16 vCPUs (AMD EPYC, Intel Xeon).", "r²SCAN+rVV10 elastic constants in VASP, 6 runs (120 to 123 atoms): 434 to 1,761 s each on 16 vCPUs (AMD EPYC, Intel Xeon).", "HSE06 levels in VASP, 4 runs (120 to 123 atoms): 97 to 951 s each on 16 vCPUs (AMD EPYC).", "r²SCAN optical spectrum in VASP, 4 runs (120 to 123 atoms): 166 to 565 s each on 16 vCPUs (AMD EPYC, Intel Xeon).", "r²SCAN response to a field in VASP, with no result: 125 s on 16 vCPUs (AMD EPYC)."]}